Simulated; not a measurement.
{"formula": "Ba3PtSe2", "space_group": "Immm", "property": "effective masses", "method": {"name": "r²SCAN+rVV10 without spin–orbit coupling or phonons, as the bare bands' conductivity masses, averaged over each edge's carriers at 300 K", "program": "The DFT code and BoltzTraP2 26.3.1", "known_error": "In our tests against HSE06 with spin–orbit coupling, r²SCAN's mean masses were 8% off for the electrons of 12 semiconductors and 13% off for the holes of nine, which were mostly too light."}, "notes": ["A carrier's mass is the harmonic mean over directions.", "The distance to the next band is the least at one k-point, among the states within 0.1 eV of the edge.", "Spin–orbit coupling on its heavy atoms can change the masses markedly.", "Coordinates of k are in the reciprocal axes of the conventional cell.", "The remaining notes are on the crystal's structure and ground state.", "The gap in r²SCAN+rVV10 is typically 20 to 30% too narrow, by our tests.", "With spin–orbit coupling a gap in r²SCAN+rVV10 is usually too narrow, so it needn't be nearer the real one than the gap without."], "values": {"electron_mass_mₑ": 0.76, "electron_masses_by_direction_mₑ": {"along a": 0.52, "along b": 0.82, "along c": 1.2}, "electron_density_of_states_mass_mₑ": 1.4, "effective_density_of_conduction_states_at_300_K_per_cm3": 3.9e+19, "conduction_bottom_at": "zone-boundary point k = (0.5, 0.5, 0)", "distance_to_the_next_conduction_band_eV": 0.29, "hole_mass_mₑ": 0.99, "hole_masses_by_direction_mₑ": {"along b": 0.89, "along c": 0.92, "along a": 1.2}, "hole_density_of_states_mass_mₑ": 4.3, "effective_density_of_valence_states_at_300_K_per_cm3": 2.2e+20, "valence_top_at": "zone-boundary point k = (0, 0.5, 0.5)", "distance_to_the_next_valence_band_eV": 0.01}, "structure": {"cell": {"a": 4.607, "b": 6.529, "c": 13.842}, "sites": [["Ba", "2a", 0, 0, 0], ["Ba", "4i", 0, 0, 0.3384], ["Pt", "2d", 0.5, 0, 0.5], ["Se", "4j", 0.5, 0, 0.1685]], "relaxed_in": "r²SCAN+rVV10", "starting_structure": "a calculated one from the Alexandria database"}, "ground_state": {"method": "r²SCAN+rVV10", "program": "dft", "energy_above_hull_meV_per_atom": 68, "magnetic_order": "none"}, "run_times": {"this_property": ["r²SCAN+rVV10 single point with band energies (6 atoms, 48 k-points, bands at 50 k-points): 12 s on 4 vCPUs (Intel Xeon).", "r²SCAN+rVV10 single point with band energies, 5 runs (6 atoms, 48 k-points): from 8 s (bands at 268 k-points) to 16 s (bands at 320 k-points) on 16 vCPUs (AMD EPYC), summing to 66 s.", "BoltzTraP2, band interpolation and Boltzmann transport (6 atoms, 8 bands, 797 irreducible k-points): 33 s on 4 vCPUs (AMD EPYC).", "Together these used 21 vCPU-minutes."]}}